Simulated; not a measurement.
{"formula": "Ba3CeRu2O9", "space_group": "P6_3/mmc", "property": "electric field gradients and quadrupole couplings", "method": {"name": "r²SCAN", "program": "dft", "known_error": "In our tests on 74 crystals, none a known magnet or with a U, 83 quadrupole couplings lay typically 10% from the measured ones, but small ones can be far off, and in four salts with nearly degenerate d orbitals Fe's Mössbauer splittings were mostly 1.6 to 3 times too large."}, "notes": ["The gradients are for atoms at rest. Vzz is the tensor's principal value of largest size. A coupling is the size of eQVzz/h, for the isotope's tabulated quadrupole moment Q (Stone, IAEA, INDC(NDS)-0833, 2021). A site's number counts its element's sites in the structure's order.", "Spin–orbit coupling is left out, which can move the gradients at and beside Ce. In our tests it moved some heavy elements' by next to nothing, and Bi's in Bi₂Se₃ by over half.", "The remaining notes are on the crystal's structure and ground state.", "r²SCAN can choose the wrong magnetic order, or give one to a crystal that really has none."], "caution": "Some of these results are doubtful; see the notes after them.", "values": {"sites": {"Ba1": {"Vzz_1e21_V_per_m2": 4.07, "asymmetry": 0.12, "isotope": "137Ba", "quadrupole_coupling_size_MHz": 23.2, "highest_NQR_line_MHz": 11.6}, "Ba2": {"Vzz_1e21_V_per_m2": 3.18, "asymmetry": 0.34, "isotope": "137Ba", "quadrupole_coupling_size_MHz": 18.1, "highest_NQR_line_MHz": 9.23}, "Ce": {"Vzz_1e21_V_per_m2": null}, "Ru": {"Vzz_1e21_V_per_m2": 18.1, "asymmetry": 0.22, "isotope": "101Ru", "quadrupole_coupling_size_MHz": 201, "highest_NQR_line_MHz": 59.7}, "O1": {"Vzz_1e21_V_per_m2": -6.9, "asymmetry": 0.06, "Vzz_axis": "at right angles to c", "isotope": "17O", "quadrupole_coupling_size_MHz": 4.27, "highest_NQR_line_MHz": 1.28}, "O2": {"Vzz_1e21_V_per_m2": 5.18, "asymmetry": 0.37, "Vzz_axis": "at 1° to its shortest bond (to Ru)", "isotope": "17O", "quadrupole_coupling_size_MHz": 3.21, "highest_NQR_line_MHz": 0.938}}}, "structure": {"cell": {"a": 5.907, "c": 14.654}, "sites": [["Ba", "2b", 0, 0, 0.25], ["Ba", "4f", "1/3", "2/3", 0.1002], ["Ce", "2a", 0, 0, 0], ["Ru", "4f", "1/3", "2/3", 0.6658], ["O", "6h", 0.5096, 0.0192, 0.25], ["O", "12k", 0.1756, 0.3512, 0.5886]], "relaxed_in": "r²SCAN", "starting_structure": "a measured one from the Crystallography Open Database"}, "ground_state": {"method": "r²SCAN", "program": "dft", "energy_above_hull_meV_per_atom": 0, "magnetic_order": "antiferromagnetic"}, "notes_on_the_results": {"notes": ["In 10²¹ V/m², Vzz comes out as +0.82 (asymmetry 0.89) at Ce. That isn't given as a value, since the f shell may be partly filled, and this calculation can't be relied on for which of its orbitals are filled.", "By Löwdin's projections, O1's p orbital along the axis of Vzz holds 1.75 electrons, and the two across it 1.58 each on average; O2's p orbital along the axis of Vzz holds 1.52 electrons, and the two across it 1.69 each on average. These counts move charge from anions to cations, so they compare only between sites with like neighbours, and to about 0.03 electron. In our tests an imbalance of under 0.2 electron followed the gradient poorly.", "The gradients are those of the magnetic state, whose order, uneven filling of the orbitals or slight distortion can give a site a gradient or an asymmetry that the structure's symmetry forbids. Where it makes a site's atoms differ, the largest is given. Vzz runs from −6.90 to −6.27 at O1, from +4.42 to +5.18 at O2, from +1.95 to +3.18 at Ba2 and from +16.0 to +18.1 at Ru. An NQR line leaves out the hyperfine field of that order, which would split it.", "Where the asymmetry is near 1, Vzz's sign and axis say little.", "The remaining notes are on the crystal's structure and ground state.", "A distortion to a lower symmetry shifts atoms by up to 0.05 Å, which is averaged out in the structure that is given.", "Without a U, the gap in r²SCAN of a compound with moments on an open d shell can be several times too narrow.", "The ground state leaves out spin–orbit coupling, which is strong on Ru, and can change or remove the moments, and with them the order and any gap."]}, "run_times": {"this_property": ["r²SCAN single point with electric field gradients (60 atoms, 48 k-points, spin-polarised): 4.8 min on 16 vCPUs (AMD EPYC).", "r²SCAN single point (60 atoms, 48 k-points, spin-polarised): 4.8 min on 16 vCPUs (AMD EPYC).", "Together these used 2.6 vCPU-hours."]}}